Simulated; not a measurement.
{"formula": "Ra4US6", "space_group": "R-3c", "property": "electric field gradients and quadrupole couplings", "method": {"name": "r²SCAN+rVV10", "program": "dft", "known_error": "In our tests on 74 crystals, none a known magnet or with a U, 83 quadrupole couplings lay typically 10% from the measured ones, but small ones can be far off, and in four salts with nearly degenerate d orbitals Fe's Mössbauer splittings were mostly 1.6 to 3 times too large."}, "notes": ["The gradients are for atoms at rest. Vzz is the tensor's principal value of largest size. A coupling is the size of eQVzz/h, for the isotope's tabulated quadrupole moment Q (Stone, IAEA, INDC(NDS)-0833, 2021). A site's number counts its element's sites in the structure's order.", "Spin–orbit coupling is left out, which can move the gradients at and beside U. In our tests it moved some heavy elements' by next to nothing, and Bi's in Bi₂Se₃ by over half.", "We haven't compared a gradient at Ra1 and Ra2 with measurement, so the known error doesn't cover it.", "The gradients are those of the magnetic state, whose order, uneven filling of the orbitals or slight distortion can give a site a gradient or an asymmetry that the structure's symmetry forbids. Where it makes a site's atoms differ, the largest is given. An NQR line leaves out the hyperfine field of that order, which would split it.", "The remaining notes are on the crystal's structure and ground state.", "Nearly all the compounds of Ra from which the hull is built are copies of like elements' compounds, so a missing competing phase is likelier than usual.", "A partly filled 5f shell has several states in r²SCAN, and a calculation can end in one that is up to 0.1 eV per atom above the lowest, with another gap and another ranking of the magnetic orders.", "The ground state's moments on uranium are the spins alone, without the orbital moments that spin–orbit coupling brings. The real moments on uranium, and their order, may be quite different, or they may vanish.", "r²SCAN puts the filled 5f levels of uranium too high and the empty ones too low, so the real gap may be much wider than r²SCAN's.", "With spin–orbit coupling a gap in r²SCAN+rVV10 is usually too narrow, so it needn't be nearer the real one than the gap without.", "r²SCAN+rVV10 can choose the wrong magnetic order, or give one to a crystal that really has none."], "caution": "The crystal's structure or ground state is in some doubt; see the notes after the results.", "structure": {"cell": {"a": 12.459, "c": 15.587}, "sites": [["Ra", "6a", 0, 0, 0.25], ["Ra", "18e", 0.3704, 0, 0.25], ["U", "6b", 0, 0, 0], ["S", "36f", 0.0259, 0.1895, 0.3978]], "relaxed_in": "r²SCAN+rVV10", "starting_structure": "a guess, made by putting other elements into another crystal's structure, with its cell estimated from like compounds, by learned potentials and a fit to DFT's volumes"}, "values": {"sites": {"Ra1": {"Vzz_1e21_V_per_m2": -42.1, "asymmetry": 0.0}, "Ra2": {"Vzz_1e21_V_per_m2": -13.9, "asymmetry": 0.5}, "U": {"Vzz_1e21_V_per_m2": null}, "S": {"Vzz_1e21_V_per_m2": 1.16, "asymmetry": 0.68, "Vzz_axis": "at 87° to its shortest bond (to U)", "isotope": "33S", "quadrupole_coupling_size_MHz": 1.95, "highest_NQR_line_MHz": 1.05}}}, "ground_state": {"method": "r²SCAN+rVV10", "program": "dft", "energy_above_hull_meV_per_atom": 0, "magnetic_order": "ferromagnetic", "kind_of_order_is_decided_in_this_method": false}, "notes_on_the_results": {"notes": ["In 10²¹ V/m², Vzz comes out as +4.44 (asymmetry 0.00) at U. That isn't given as a value, since the f shell may be partly filled, and this calculation can't be relied on for which of its orbitals are filled.", "By Löwdin's projections, S's p orbital along the axis of Vzz holds 1.58 electrons, and the two across it 1.57 each on average. These counts move charge from anions to cations, so they compare only between sites with like neighbours, and to about 0.03 electron. In our tests an imbalance of under 0.2 electron followed the gradient poorly.", "The remaining notes are on the crystal's structure and ground state.", "The magnetic order is undecided, since the lowest states are too close to rank with confidence.", "The gap depends on the order: in r²SCAN+rVV10 and on the same k-points, another state, with opposed spins and no net moment, has a gap that is 0.13 eV wider."]}, "run_times": {"this_property": ["r²SCAN+rVV10 single point with electric field gradients (22 atoms, 80 k-points, spin-polarised): 11 min on 16 vCPUs (Intel Xeon).", "r²SCAN+rVV10 single point (22 atoms, 80 k-points, spin-polarised): 8.4 min on 16 vCPUs (Intel Xeon).", "Together these used 5.2 vCPU-hours."]}}